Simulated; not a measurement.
{"formula": "SrRh3Ge2", "space_group": "P6/mmm", "property": "plasma frequency and Fermi velocity", "method": {"name": "r²SCAN", "program": "The DFT code and BoltzTraP2 26.3.1", "known_error": "In our tests on 28 metals, its plasma frequencies missed the measured ones by 13% in the median and were mostly too high, most of all in the magnets Fe and FeSn, at 1.7 and 2.6 times the measured."}, "notes": ["BoltzTraP2 interpolated the bands from 1008 irreducible k-points. The sums over the Fermi surface are at 300 K, without spin–orbit coupling. The plasma frequency is Drude's, unscreened. All electrons are taken to have one mean free path λ, which isn't calculated. Correlations that make electrons heavier are left out."], "structure": {"cell": {"a": 5.737, "c": 3.704}, "sites": [["Sr", "1a", 0, 0, 0], ["Rh", "3g", 0.5, 0, 0.5], ["Ge", "2c", "1/3", "2/3", 0]], "relaxed_in": "r²SCAN", "starting_structure": "a calculated one from the Alexandria database"}, "values": {"plasma_frequency_eV": 4.71, "rms_fermi_velocity_1e5_m_per_s": 6.55, "resistivity_times_mean_free_path_1e-16_ohm_m2": 15.9, "lowest_plasma_frequency_eV": 2.8, "highest_plasma_frequency_eV": 7.14, "resistivity_times_mean_free_path_along_best_axis_1e-16_ohm_m2": 7.57, "resistivity_times_mean_free_path_along_worst_axis_1e-16_ohm_m2": 35.3}, "ground_state": {"method": "r²SCAN", "program": "dft", "energy_above_hull_meV_per_atom": 0, "magnetic_order": "none"}, "notes_on_the_results": {"notes": ["The plasma frequency is 2.80 eV in the ab plane and 7.14 along c, with a root mean square of 4.71. On their own k-mesh, these sums have 0.35 states per eV and atom at the Fermi level.", "The resistivity times λ is 35.3 × 10⁻¹⁶ Ω m² in the ab plane and 7.57 along c, with a harmonic mean of 15.9."]}, "run_times": {"this_property": ["r²SCAN single point with band energies, 5 runs (6 atoms, 539 k-points): from 12 s (bands at 70 k-points) to 30 s (bands at 320 k-points) on 4 vCPUs (AMD EPYC), summing to 1.7 min.", "r²SCAN single point with band energies, 2 runs (6 atoms, 539 k-points): 9 s (bands at 390 k-points) and 15 s (bands at 1,008 k-points) on 16 vCPUs (AMD EPYC).", "BoltzTraP2, band interpolation and Boltzmann transport, 4 runs (6 atoms, 4 bands): from 6 s (70 irreducible k-points) to 14 s (1,008 irreducible k-points) on 4 vCPUs (AMD EPYC), summing to 34 s.", "Together these used 15 vCPU-minutes."]}}